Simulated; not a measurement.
{"material": "amorphous SiO₂/largely crystalline HfO₂ with an oxide layer of 75% Ca and 25% Ra", "family": "dipole layers between amorphous silica and largely crystalline hafnia", "design": {"dopant": "Ca", "codopant": "Ra", "share": 25}, "added_cations_1e14_per_cm2": {"Ca": 5.44, "Ra": 1.81}, "method": "Learned potentials made this structure. NEP89 quenched the two films, and PET-MAD relaxed them, and then, with every mass set to 25 u, melted the middle of the stack at 5000 K, held it at 3200 K for 4.5 ps, cooled it to 1400 K in 9 ps and then to 100 K, and relaxed it. r²SCAN at 500 eV (PAW, Γ point, dipole correction) then relaxed it for up to 12 steps, towards 0.12 eV/Å. Atoms tagged 0 stayed where the potentials put them, and those tagged 2 moved as one body. The undoped stacks' and crystalline oxides' values were calculated beforehand in the DFT code, with the same PAW files. A threshold shift is the vacuum step of a blank, which is the same stack with a layer of HfO₂, less this stack's.", "check_against_measurements": "This method missed its check: for six elements, differences between mean shifts were 0.32 V off, where 0.25 was allowed and predicting no change gives 0.44. That supports a large change's direction, and not its size. The other quantities are unchecked. No measured shift was compared for Ca. No measured shift was compared for Ra.", "limits": "There is no silicon channel, gate metal or fixed charge, and the layer was put at the interface by hand. The potentials have no explicit long-range electrostatics. PET-MAD's energies favour large dipoles more than r²SCAN's do, so it probably exaggerates differences between layers. The slab's free faces can set its gap. The melt's height is fixed by an assumed volume for each oxide, which the added thickness mostly repeats.", "note": "This is one small glass. Its step scatters from glass to glass by 0.6 to 1.2 V, depending on the layer, so only the mean of many is a prediction. A state's shares are as the DFT code divides it among the atoms, and another division would give other shares.", "zero_of_the_shifts": "The blank only adds HfO₂ to HfO₂, which should shift nothing, yet its vacuum step lies 0.26 ± 0.05 V from that of the stack with no layer, for an unknown cause. So the zero of these shifts is unsure by about that much, and those from the blank were mostly more negative than the measured ones.", "threshold_shift_of_all_cells_V": {"mean": -1.107, "standard_error": 0.083, "cells": 127, "mean_from_the_stack_with_no_layer": -0.846}, "r2SCAN": {"vacuum_step_hafnia_less_silica_eV": -0.454, "slab_gap_eV": 3.576, "highest_filled_state_shares": {"Si": 0.0, "O": 0.94, "Hf": 0.06, "Ca": 0.0, "Ra": 0.0}, "lowest_empty_state_shares": {"Si": 0.0, "O": 0.46, "Hf": 0.54, "Ca": 0.0, "Ra": 0.0}, "threshold_shift_V": -0.707, "largest_force_left_eV_per_angstrom": 0.09, "dopants": {"Ca": {"effective_coordination_number": 4.92, "oxygen_bond_angstrom": 2.359, "share_of_its_oxygens_on_Si": 0.65, "share_of_its_oxygens_on_Hf": 0.38}, "Ra": {"effective_coordination_number": 5.41, "oxygen_bond_angstrom": 2.791, "share_of_its_oxygens_on_Si": 0.17, "share_of_its_oxygens_on_Hf": 0.92}}, "Si_O_Si_bridges": 43, "oxygens_on_one_Si": 11, "O_O_bonds": 0}, "structure_from_the_learned_potentials": {"cell_angstrom": [10.5, 10.5, 29.0], "elements": "Si Si O O Si O Si O Si Si O O O O O O Si O O Si O O Si O O O O O Si O O O O Si O O Si Si O O Si O Si Si O O Si Si O O O O O O Si O O O O O O O Si O O Si O Si Si O O Si O O O O O O Hf O Hf O O O Hf O O O O O O O Hf O O Hf O O O Hf O Hf Hf Hf Hf O Hf O Hf Hf O Hf O O O O O Hf O O Hf Hf O O Hf Hf O O O O O O O O O Hf Hf O O O Hf O Hf Hf Ca O O O O Ra Ca O Ca Ca Ca Ra O Ca O O", "tags": "0101000011100001110111100100111111100110000111000101011000111001111011102221111221112111112212221111212212212112212121122121211112111222112111121111111111111111", "positions_angstrom": [[4.026, 0.804, 6.039], [9.335, 3.222, 13.702], [7.85, 9.579, 5.193], [6.763, 7.264, 9.946], [6.425, 9.243, 5.95], [7.815, 1.216, 8.406], [9.622, 6.257, 5.868], [5.628, 2.714, 8.686], [2.989, 6.858, 9.814], [2.623, 2.412, 10.476], [0.669, 5.833, 11.857], [0.784, 2.546, 5.348], [5.471, 4.987, 5.399], [0.204, 5.222, 5.167], [9.85, 6.064, 7.486], [4.327, 6.94, 8.857], [6.762, 1.862, 9.465], [1.766, 10.201, 9.636], [6.724, 6.075, 7.46], [5.904, 6.407, 8.884], [10.423, 4.411, 9.662], [3.693, 3.616, 10.206], [10.022, 4.94, 11.165], [9.876, 7.841, 5.521], [8.093, 5.905, 5.358], [4.441, 9.582, 11.659], [2.8, 4.302, 5.287], [1.184, 4.244, 7.36], [7.528, 6.786, 11.318], [5.944, 0.598, 10.068], [1.626, 6.319, 9.004], [2.102, 2.114, 8.948], [7.754, 3.059, 14.052], [4.683, 3.932, 8.981], [5.724, 4.988, 9.645], [3.598, 0.368, 7.572], [8.024, 10.09, 8.316], [2.195, 6.033, 12.52], [3.182, 6.015, 11.206], [4.524, 2.376, 5.883], [1.084, 0.961, 5.651], [5.212, 10.276, 5.566], [9.383, 9.387, 5.762], [8.168, 9.647, 11.431], [9.471, 3.746, 12.111], [3.463, 1.034, 10.85], [1.238, 4.073, 5.748], [2.177, 0.593, 8.361], [4.113, 4.438, 7.54], [5.434, 1.696, 12.544], [6.049, 7.687, 5.552], [2.65, 8.293, 10.439], [2.629, 0.649, 5.17], [8.19, 9.497, 9.791], [5.434, 0.402, 11.598], [6.734, 9.429, 7.552], [9.28, 9.691, 7.368], [1.032, 0.646, 7.239], [7.632, 2.617, 10.558], [1.451, 2.733, 11.468], [1.879, 9.925, 12.252], [10.432, 10.447, 5.069], [4.257, 4.004, 5.982], [6.868, 10.161, 12.254], [8.792, 5.904, 10.804], [2.932, 9.91, 10.967], [9.565, 10.35, 11.686], [0.467, 5.274, 8.38], [1.877, 9.089, 13.68], [6.636, 6.045, 12.402], [3.168, 9.322, 14.616], [6.55, 6.152, 5.865], [5.552, 9.787, 23.119], [8.018, 8.368, 21.776], [3.003, 9.91, 23.232], [7.232, 6.057, 16.096], [7.516, 2.916, 19.753], [0.086, 0.668, 21.133], [10.248, 0.529, 15.395], [0.026, 9.938, 23.275], [9.854, 1.364, 22.922], [1.92, 7.557, 13.097], [0.323, 8.201, 21.226], [9.4, 5.514, 17.996], [9.621, 4.701, 22.789], [4.679, 5.785, 18.764], [0.463, 2.228, 16.281], [8.634, 8.566, 17.312], [3.11, 1.354, 17.697], [0.112, 5.197, 20.989], [3.114, 6.568, 23.16], [8.042, 4.516, 21.605], [1.053, 1.535, 18.056], [0.618, 3.027, 23.068], [8.487, 6.394, 23.25], [6.774, 9.972, 21.549], [10.034, 4.298, 14.654], [8.303, 0.498, 16.038], [5.517, 4.788, 21.201], [9.214, 4.361, 19.716], [5.582, 1.312, 21.313], [4.548, 7.852, 19.156], [4.257, 8.25, 22.67], [1.947, 3.023, 21.543], [4.016, 0.858, 19.541], [2.77, 8.277, 21.256], [1.659, 9.974, 21.626], [6.245, 8.14, 18.186], [4.309, 1.064, 22.923], [9.002, 1.341, 19.843], [7.433, 5.827, 19.584], [9.679, 8.043, 22.827], [0.427, 6.453, 23.131], [1.758, 3.071, 19.493], [2.848, 4.815, 21.315], [4.382, 3.071, 19.243], [5.835, 1.754, 23.931], [2.938, 4.697, 18.86], [7.553, 10.416, 19.575], [8.705, 2.973, 23.631], [6.983, 6.342, 21.732], [6.08, 4.211, 19.302], [8.093, 0.884, 22.201], [9.744, 2.837, 21.144], [4.377, 4.951, 22.824], [7.104, 9.981, 17.443], [10.064, 0.305, 18.492], [2.133, 10.387, 19.539], [4.456, 1.59, 15.398], [3.533, 3.028, 22.993], [5.762, 9.658, 15.874], [4.858, 9.724, 20.162], [6.301, 3.677, 17.321], [5.606, 6.78, 23.106], [2.787, 1.159, 21.401], [1.74, 6.478, 21.562], [4.619, 2.663, 17.015], [5.528, 7.67, 20.969], [6.065, 4.306, 23.61], [2.129, 6.43, 19.385], [3.722, 10.278, 16.317], [3.579, 8.755, 17.639], [7.833, 6.83, 17.718], [6.894, 2.821, 22.691], [6.484, 3.691, 12.138], [5.452, 0.828, 17.915], [10.066, 1.763, 13.789], [2.742, 5.131, 13.681], [3.087, 4.085, 16.954], [5.427, 7.184, 14.543], [10.005, 1.858, 10.806], [0.438, 9.409, 14.329], [0.315, 8.481, 11.192], [8.499, 4.007, 16.342], [6.546, 1.006, 14.41], [0.71, 8.401, 18.191], [9.74, 2.805, 18.536], [1.689, 3.712, 15.004], [1.419, 10.423, 16.558], [8.349, 8.084, 11.918]]}, "structure_after_r2SCAN": {"cell_angstrom": [10.5, 10.5, 29.0], "elements": "Si Si O O Si O Si O Si Si O O O O O O Si O O Si O O Si O O O O O Si O O O O Si O O Si Si O O Si O Si Si O O Si Si O O O O O O Si O O O O O O O Si O O Si O Si Si O O Si O O O O O O Hf O Hf O O O Hf O O O O O O O Hf O O Hf O O O Hf O Hf Hf Hf Hf O Hf O Hf Hf O Hf O O O O O Hf O O Hf Hf O O Hf Hf O O O O O O O O O Hf Hf O O O Hf O Hf Hf Ca O O O O Ra Ca O Ca Ca Ca Ra O Ca O O", "tags": "0101000011100001110111100100111111100110000111000101011000111001111011102221111221112111112212221111212212212112212121122121211112111222112111121111111111111111", "positions_angstrom": [[4.026, 0.804, 6.039], [9.272, 3.341, 13.653], [7.85, 9.579, 5.193], [6.712, 7.309, 9.909], [6.425, 9.243, 5.95], [7.815, 1.216, 8.406], [9.622, 6.257, 5.868], [5.628, 2.714, 8.686], [2.972, 6.884, 9.756], [2.639, 2.416, 10.456], [0.629, 5.904, 11.797], [0.784, 2.546, 5.348], [5.471, 4.987, 5.399], [0.204, 5.222, 5.167], [9.85, 6.064, 7.486], [4.304, 6.943, 8.794], [6.765, 1.854, 9.467], [1.731, 10.224, 9.632], [6.724, 6.075, 7.46], [5.879, 6.422, 8.857], [10.428, 4.425, 9.65], [3.719, 3.618, 10.22], [9.981, 5.001, 11.109], [9.876, 7.841, 5.521], [8.093, 5.905, 5.358], [4.43, 9.583, 11.626], [2.8, 4.302, 5.287], [1.184, 4.244, 7.36], [7.481, 6.785, 11.26], [5.937, 0.575, 10.024], [1.611, 6.349, 8.958], [2.144, 2.128, 8.922], [7.69, 3.236, 13.998], [4.687, 3.932, 8.977], [5.711, 5.009, 9.63], [3.598, 0.368, 7.572], [8.024, 10.09, 8.316], [2.156, 6.113, 12.46], [3.138, 6.048, 11.148], [4.524, 2.376, 5.883], [1.084, 0.961, 5.651], [5.212, 10.276, 5.566], [9.383, 9.387, 5.762], [8.14, 9.621, 11.433], [9.44, 3.834, 12.068], [3.473, 1.029, 10.795], [1.238, 4.073, 5.748], [2.177, 0.593, 8.361], [4.113, 4.438, 7.54], [5.396, 1.717, 12.473], [6.049, 7.687, 5.552], [2.659, 8.321, 10.378], [2.629, 0.649, 5.17], [8.213, 9.496, 9.79], [5.413, 0.409, 11.553], [6.734, 9.429, 7.552], [9.28, 9.691, 7.368], [1.032, 0.646, 7.239], [7.604, 2.598, 10.592], [1.494, 2.745, 11.476], [1.859, 9.974, 12.197], [10.432, 10.447, 5.069], [4.257, 4.004, 5.982], [6.849, 10.194, 12.226], [8.762, 5.955, 10.699], [2.924, 9.921, 10.931], [9.552, 10.266, 11.738], [0.467, 5.274, 8.38], [1.846, 9.163, 13.635], [6.585, 6.031, 12.322], [3.162, 9.371, 14.535], [6.55, 6.152, 5.865], [5.633, 10.02, 22.968], [8.098, 8.601, 21.625], [3.083, 10.144, 23.081], [7.324, 6.287, 15.964], [7.62, 3.159, 19.558], [0.171, 0.905, 20.98], [10.238, 0.656, 15.35], [0.106, 10.172, 23.124], [9.934, 1.597, 22.771], [1.838, 7.634, 13.022], [0.394, 8.417, 21.071], [9.48, 5.762, 17.872], [9.701, 4.935, 22.638], [4.767, 5.99, 18.608], [0.49, 2.351, 16.136], [8.672, 8.799, 17.166], [3.182, 1.564, 17.556], [0.214, 5.398, 20.841], [3.194, 6.801, 23.009], [8.122, 4.749, 21.454], [1.129, 1.716, 17.947], [0.698, 3.26, 22.918], [8.567, 6.627, 23.099], [6.854, 10.205, 21.398], [10.034, 4.395, 14.572], [8.289, 0.707, 15.954], [5.6, 4.999, 21.054], [9.295, 4.587, 19.571], [5.662, 1.545, 21.162], [4.562, 8.053, 19.044], [4.337, 8.483, 22.519], [2.027, 3.256, 21.392], [4.09, 1.082, 19.402], [2.85, 8.51, 21.105], [1.739, 10.207, 21.475], [6.275, 8.334, 18.068], [4.389, 1.297, 22.772], [9.072, 1.565, 19.694], [7.51, 6.047, 19.447], [9.76, 8.276, 22.676], [0.507, 6.687, 22.98], [1.851, 3.278, 19.353], [2.928, 5.048, 21.164], [4.458, 3.3, 19.109], [5.915, 1.987, 23.78], [3.025, 4.911, 18.735], [7.606, 10.65, 19.449], [8.785, 3.207, 23.48], [7.063, 6.575, 21.582], [6.151, 4.443, 19.147], [8.173, 1.117, 22.05], [9.801, 3.057, 21.01], [4.457, 5.184, 22.673], [7.103, 10.169, 17.34], [10.107, 0.514, 18.325], [2.181, 10.644, 19.388], [4.476, 1.781, 15.267], [3.614, 3.261, 22.842], [5.769, 9.864, 15.763], [4.924, 9.948, 20.03], [6.332, 3.912, 17.168], [5.686, 7.013, 22.956], [2.867, 1.392, 21.25], [1.821, 6.711, 21.411], [4.673, 2.857, 16.873], [5.584, 7.879, 20.822], [6.146, 4.54, 23.46], [2.285, 6.683, 19.247], [3.708, 10.461, 16.175], [3.634, 9.016, 17.559], [7.89, 7.067, 17.587], [6.975, 3.054, 22.54], [6.36, 3.748, 12.08], [5.534, 1.092, 17.796], [9.928, 1.838, 13.676], [2.742, 5.248, 13.627], [3.113, 4.276, 16.838], [5.465, 7.394, 14.434], [10.019, 1.813, 11.091], [0.428, 9.526, 14.293], [0.302, 8.464, 11.171], [8.481, 4.252, 16.238], [6.563, 1.118, 14.336], [0.777, 8.576, 18.057], [9.863, 3.03, 18.409], [1.707, 3.847, 14.948], [1.509, 10.615, 16.426], [8.264, 8.064, 11.924]]}, "run_times": ["melt and quench of 2 cells with the learned potential PET-MAD, 64 runs (160 atoms): 3,443 to 6,582 s each on 4 vCPUs (AMD EPYC, Intel Xeon).", "r²SCAN relaxation, 127 runs (160 atoms): 231 to 2,718 s each on 16 vCPUs (AMD EPYC, Intel Xeon).", "HSE06 single point, 4 runs (160 atoms): 812 to 946 s each on 16 vCPUs (Intel Xeon)."]}